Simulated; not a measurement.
{"property": "binding of a point defect to a dislocation", "host": "AlSb", "host_structure": "zinc-blende", "dislocation": "30° Shockley partial", "burgers_vector": "1/6⟨112⟩, 2.52 Å long", "line": "⟨110⟩", "glide_plane": "{111}", "core": "Al core", "form": "glide set, with its core atoms paired along the line", "defect": "Al vacancy", "series": ["Substitutes for Al, and its vacancy, at the 30° Shockley partial (Al core) in AlSb, by defect", "Al vacancy at the dislocations of AlSb, by dislocation"], "definition": "The defect's energy in the perfect crystal less that at its best place found at the core, each over the same cell without it, so that a positive value means attraction. The defect is defined by the atoms added and removed, and may take any shape. The main value has the Fermi level at the middle of each method's own gap, and on each side the charge that HSE06 makes stable there, among those found. The cores' own bands keep their filling.", "cell": "A periodic cell of 576 atoms, 17.5 Å long along the line, has two straight dislocations of opposite sign, joined by a ribbon of intrinsic stacking fault. Each lies 21 Å from the nearest other, and the cell was strained to cancel its mean stress, except along the line. The two cores are chemically unlike, and can carry opposite charges, which shifts each one's electrostatic potential. One dislocation takes the defect.", "method": "Plane-wave PAW DFT in our DFT code, at 0 K, with no vibrations or spin–orbit coupling. Every run has a cutoff of 330 eV (the middle of its fade, and below the program's default for many elements), with our DFT code's larger frozen core for Sb, and Gaussian smearing of 0.01 eV. r²SCAN relaxed the structures, at its own lattice. The values in HSE06 and a dielectric-dependent r²SCAN hybrid (9.7% exact exchange, which is 1/ε∞ in r²SCAN) are single points on those. Each supercell's energy follows our DFT code's search for lower electronic states, magnetic ones included. The reference is a perfect supercell of 576 atoms with the same length along the line. Forces are under 0.02 eV/Å, at the k-point (¼, ¼, ¼). Charged cells have Kumagai and Oba's correction, with r²SCAN's static permittivity (a mean of 11.6), and the two cells are aligned by the potential at the atoms farthest from the cores. A charge counts only where our own test finds its carriers bound to the defect, and not spread through the cell or along a core. A carrier that only a hybrid's own relaxation would trap is missed.", "search": "At the core the learned potential PET-MAD made 62 relaxations, from unlike sites and from random leaps. At each charge of the main search another learned potential relaxed 42 starts. In 192 more in all, a neighbour had filled the vacancy. DFT relaxed 38 structures: the lowest of those and some sites picked for their strain or bonding, and at other charges its own lowest, and some for their likeness to the crystal's best. The perfect crystal was searched likewise, with 7 in DFT.", "known_errors": "This kind of calculation missed its small check against measurements. In Si, r²SCAN binds neutral O 44% and neutral B 90% more strongly than measured, and neutral Au 53% more weakly, though measurements average over sites. A weaker check of sites, mostly against images of nitride alloys, passed with 9 of 10: in eight cases in GaN, AlN and diamond (four from one experiment) r²SCAN puts the solute on the observed side of the core, as its size alone would, and in GaN it picks the dislocation that gathers more Al, but not the one that gathers more Mg. Binding energies in other hosts, and the charge levels, are unchecked. In 15 repeats, a cell with 1.8 times the atoms changed r²SCAN's binding by 0.025 eV (3%) on average, and by up to 0.08 eV (20%) for a charged dopant in GaAs. In 5, a longer line changed it by 0.016 eV (1%) on average. In 29 random cases, two searches from different seeds, one twice as wide and neither with exchanges of atoms, gave main values within 0.05 eV in 25. For a vacancy and an interstitial in SiC they differed by 0.6 and 0.7 eV (19 and 66%). In 6 cases the energy at some charge differed by over 0.1 eV, so the other charges and the levels are less sure. On 67 bindings in 14 semiconductors, r²SCAN in VASP differed by 0.024 eV (2%) on average, and at most by 0.18 eV (43%), for Cu in InP. That leaves out five in which VASP ended in another spin state, and those in which it gave no value. In 58 tests of r²SCAN, PBEsol and RPBE on small cells, these settings gave forces within 0.5% of those at 600 eV with the default cores.", "doubts": ["A charged defect's binding here includes the electrostatic potential of a charged line, which depends on the distance to the other core, and in a real crystal on its screening."], "charge": {"at_the_core": -1, "in_the_perfect_crystal": -2}, "binding_energy_eV": {"r²SCAN": 1.23, "HSE06": 1.35, "dielectric-dependent r²SCAN hybrid": 1.3}, "agreement": "All find attraction. They span 0.12 eV, or 9% of their mean size.", "by_charge": {"+3": {"r²SCAN at the core": "1 Al + 3 Sb at 2.16–2.94 Å from the defect's middle, 0.0 μB, but not stable while the clean core is neutral, so the core itself may hold these carriers", "r²SCAN in the perfect crystal": "not calculated"}, "+2": {"r²SCAN at the core": "2 Sb + 1 Al at 2.11–2.92 Å from the defect's middle, 1.0 μB, but not stable while the clean core is neutral, so the core itself may hold these carriers", "r²SCAN in the perfect crystal": "not calculated"}, "+1": {"r²SCAN at the core": "1 Al + 2 Sb at 2.08–2.67 Å from the defect's middle, 0.0 μB", "r²SCAN in the perfect crystal": "2 Al + 1 Sb at 2.14–2.39 Å from the defect's middle, 0.0 μB, and metastable, as freeing carriers to a band gains 0.21 eV"}, "0": {"r²SCAN at the core": "3 Sb + 1 Al at 2.08–2.62 Å from the defect's middle, 1.0 μB", "r²SCAN in the perfect crystal": "4 Sb at 2.51–2.53 Å from the defect's middle, 3.0 μB", "binding_eV": {"r²SCAN": 1.67, "HSE06": 1.78}}, "−1": {"r²SCAN at the core": "3 Sb + 1 Al at 2.07–2.62 Å from the defect's middle, 0.0 μB", "r²SCAN in the perfect crystal": "4 Sb at 2.42–2.47 Å from the defect's middle, 0.0 μB", "binding_eV": {"r²SCAN": 1.46, "HSE06": 1.61}}, "−2": {"r²SCAN at the core": "changes the other dislocation's bonds, probably by passing carriers to it", "r²SCAN in the perfect crystal": "4 Sb at 2.38–2.56 Å from the defect's middle, 1.0 μB"}, "−3": {"r²SCAN at the core": "4 Sb at 2.39–2.64 Å from the defect's middle, 0.0 μB", "r²SCAN in the perfect crystal": "4 Sb at 2.38 Å from the defect's middle, 0.0 μB", "binding_eV": {"r²SCAN": -0.03, "HSE06": -0.03}}}, "charge_levels": {"about": "Transitions between the charges that count, in eV above the perfect crystal's valence edge, so with no shallow, hydrogen-like ones. HSE06 has only the charges that r²SCAN makes stable in or near its gap, at the core or in the crystal. The core's are given only within the window in which the clean core stays neutral, as judged by the clean array's bands and by opening a bond to trap two carriers.", "r²SCAN": {"crystal's_gap": 1.52, "in_the_perfect_crystal": {"0/−1": 0.31, "−1/−2": 0.53, "−2/−3": 0.8}, "window": [0.14, 1.0], "at_the_core": {"+1/0": 0.41, "0/−1": 0.52}, "binding_eV_with_the_Fermi_level_at_the_window's_ends": [1.94, 0.8]}, "HSE06": {"crystal's_gap": 1.79, "in_the_perfect_crystal": {"+1/0": 0.23, "0/−1": 0.48, "−1/−2": 0.64, "−2/−3": 0.94}, "window": [0.28, 1.35], "at_the_core": {"+1/−1": 0.65}, "binding_eV_with_the_Fermi_level_at_the_window's_ends": [2.16, 0.49]}}, "by_place": {"about": "r²SCAN's binding at each unlike place that it relaxed, with the charge −3 there and in the perfect crystal. It leaves out 3 where the defect didn't hold that charge or the other dislocation changed, which may be lower.", "columns": ["x from the core's middle (Å)", "y", "the clean site's volume (% over the crystal's)", "nearest atoms", "binding (eV)"], "rows": [[-10.7, -10.4, 0.1, "4 Sb at 2.38–2.40 Å from the defect's middle", -0.02, "between the dislocations"], [2.1, -3.3, 3.5, "4 Sb at 2.39–2.64 Å from the defect's middle", -0.03], [-1.9, -3.2, 2.0, "4 Sb at 2.29–2.68 Å from the defect's middle", -0.1], [-3.4, 0.3, 0.1, "4 Sb at 2.37–2.45 Å from the defect's middle", -0.16]]}, "structures_in_r²SCAN": {"about": "Of the main states. Atoms are given in Å from the middle of the defect, with z along the line, and at the core y normal to {111}. The crystal's nearest neighbours are 2.68 Å apart.", "clean_core": {"period_ang": 8.74, "in_8.74_ang_of_line": {"rings_of_3_4_5_or_7_atoms": {"5": 3}, "atoms_without_their_four_usual_neighbours": {"Al bonded to 1 Al and 3 Sb": 2}}, "shortest_and_longest_bonds_ang": {"Al–Sb": [2.63, 2.77], "Al–Al": [2.62, 2.62]}, "least_and_greatest_bond_angle_deg": [86, 129]}, "at_the_core": {"ang_from_the_core's_middle": 0.6, "side": "the extra half-plane's (compressed)", "clean_site's_Voronoi_volume_percent_over_the_crystal's": -3.7, "clean_site's_neighbours": {"Al": 1, "Sb": 3}, "electron's_potential_energy_at_the_clean_site_over_the_far_atoms'_eV": 0.76, "nearest_atoms": "3 Sb + 1 Al at 2.07–2.62 Å from the defect's middle", "ang_off_its_site": 0.01, "host_atoms_that_moved_over_0.3_bonds": 0, "moment_added_to_the_cell_muB": 0.0, "charge_correction_eV": 0.06, "atoms": ["Sb 1.82 -0.98 -0.04", "Sb -0.01 2.22 0.98", "Al 0.30 -0.13 -2.50", "Sb -1.90 -1.02 1.48", "Al -3.43 -0.29 -0.60", "Sb -2.16 -1.12 -2.83", "Al -1.19 3.39 -1.04", "Al 3.09 -0.15 2.40", "Sb 0.04 2.46 -3.25", "Al 3.62 -0.31 -1.87", "Al 1.84 -3.69 -0.12", "Al 2.34 3.37 0.69", "Sb -3.67 2.39 -0.98", "Al -2.06 -3.66 1.71", "Sb 3.72 2.39 -1.47", "Al -1.22 3.33 3.05", "Sb -0.70 -4.65 -0.38", "Sb 2.23 -1.17 -4.05"]}, "in_the_perfect_crystal": {"nearest_atoms": "4 Sb at 2.38–2.56 Å from the defect's middle", "ang_off_its_site": 0.0, "host_atoms_that_moved_over_0.3_bonds": 0, "moment_added_to_the_cell_muB": 1.0, "charge_correction_eV": 0.24, "atoms": ["Sb -2.23 -0.82 -0.05", "Sb 0.03 2.38 -0.06", "Sb 1.15 -0.82 1.93", "Sb 1.20 -0.85 -2.10", "Al -1.18 3.49 2.04", "Al -3.69 -0.06 2.04", "Al 0.08 -0.06 4.24", "Al -3.74 -0.05 -2.08", "Al -2.55 -3.44 0.01", "Al 2.40 3.55 0.01", "Al 3.66 -0.05 2.22", "Al -1.20 3.55 -2.08", "Al 1.27 -3.44 2.22", "Al 1.23 -3.52 -2.13", "Al 3.73 0.02 -2.13", "Al -0.02 0.01 -4.32"]}}, "run_times": ["r²SCAN relaxation of the host alone in the dipole's cell, with a search for lower electronic states, in our DFT code (576 atoms): 37 s on one H100.", "a search of a defect's sites and shapes, with the learned potential PET-MAD, 2 runs (576 atoms): 131 to 152 s each on 16 vCPUs (Intel Xeon).", "r²SCAN relaxation of the defect in the dipole's cell, with a search for lower electronic states, in our DFT code, 38 runs (575 atoms): 35 to 260 s each on one H100.", "relaxations with a learned potential, and not DFT, 23 runs (575 atoms): 2 to 12 s each on one shared H100.", "HSE06 single point of the defect in the dipole's cell, with a search for lower electronic states, in our DFT code, 5 runs (575 atoms): 64 to 71 s each on one H100.", "HSE06 single point of the host alone in the dipole's cell, with a search for lower electronic states, in our DFT code (576 atoms): 66 s on one H100.", "r²SCAN relaxation of carriers that the clean core traps, in the dipole's cell, with a search for lower electronic states, in our DFT code, 2 runs (576 atoms): 34 to 206 s each on one H100.", "HSE06 single point of carriers that the clean core traps, in the dipole's cell, with a search for lower electronic states, in our DFT code (576 atoms): 61 s on one H100.", "dielectric-dependent r²SCAN hybrid single point of the defect in the dipole's cell, with a search for lower electronic states, in our DFT code (575 atoms): 90 s on one H100.", "dielectric-dependent r²SCAN hybrid single point of the host alone in the dipole's cell, with a search for lower electronic states, in our DFT code (576 atoms): 89 s on one H100.", "r²SCAN relaxation of the host alone in the perfect supercell, with a search for lower electronic states, in our DFT code (576 atoms): 31 s on one H100.", "r²SCAN relaxation of the defect in the perfect supercell, with a search for lower electronic states, in our DFT code, 7 runs (575 atoms): 35 to 540 s each on one H100.", "HSE06 single point of the defect in the perfect supercell, with a search for lower electronic states, in our DFT code, 5 runs (575 atoms): 61 to 90 s each on one H100.", "HSE06 single point of the host alone in the perfect supercell, with a search for lower electronic states, in our DFT code (576 atoms): 67 s on one H100.", "dielectric-dependent r²SCAN hybrid single point of the defect in the perfect supercell, with a search for lower electronic states, in our DFT code (575 atoms): 98 s on one H100.", "dielectric-dependent r²SCAN hybrid single point of the host alone in the perfect supercell, with a search for lower electronic states, in our DFT code (576 atoms): 93 s on one H100."]}